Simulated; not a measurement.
{"formula": "Cs2SnI3Cl", "space_group": "Immm", "property": "Bader charges", "method": {"name": "r²SCAN+rVV10, with Bader's analysis of the density", "program": "our DFT code", "known_error": "In our tests on over 100 crystals, our DFT code's and VASP's mean charges of an element differed by 0.01 e in the median, and by about 0.3 e at most, in perchlorates, where our DFT code's match a calculation with all the electrons."}, "notes": ["Sites are numbered by element in the order of the structure's list, and are given only where an element's atoms differ by 0.05 e or more.", "A Bader charge is not an oxidation state: in a salt it's usually smaller, and in an alloy it also counts how the atoms share the space.", "Our own script averages the atoms' charges, and gives any maximum of the density on a bond between two like atoms of a non-metal or metalloid to those atoms.", "The values leave out spin–orbit coupling.", "The remaining notes are on the crystal's structure and ground state.", "With spin–orbit coupling a gap in r²SCAN+rVV10 is usually too narrow, so it needn't be nearer the real one than the gap without."], "caution": "The crystal's structure or ground state is in some doubt; see the notes after the results.", "values": {"mean_charges_e": {"Cs": 0.85, "Sn": 1.1, "I": -0.68, "Cl": -0.75}, "charges_of_unlike_sites_e": {"I1": -0.61, "I2": -0.71}, "mean_basin_volumes_Å3": {"Cs": 42.4, "Sn": 22.7, "I": 56.6, "Cl": 35.1}}, "structure": {"cell": {"a": 5.522, "b": 6.098, "c": 19.31}, "sites": [["Cs", "4i", 0, 0, 0.3608], ["Sn", "2a", 0, 0, 0], ["I", "2d", 0.5, 0, 0.5], ["I", "4i", 0, 0, 0.1645], ["Cl", "2b", 0, 0.5, 0.5]], "relaxed_in": "r²SCAN+rVV10", "starting_structure": "a calculated one from the Alexandria database"}, "ground_state": {"method": "r²SCAN+rVV10", "program": "our DFT code", "energy_above_hull_meV_per_atom": 31, "magnetic_order": "none"}, "notes_on_the_results": {"notes": ["The basins leave out 4% of the cell, where the density is under 0.001 electrons per bohr³.", "The remaining notes are on the crystal's structure and ground state.", "At its size, the gap in r²SCAN+rVV10 is typically 20 to 40% too narrow, by our tests, and can be under half the real one."]}, "run_times": {"this_property": ["Our DFT code, r²SCAN+rVV10 single point with Bader charges (7 atoms, 144 k-points): 47 s on 4 vCPUs (Intel Xeon)."]}}